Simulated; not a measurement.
{"formula": "TiMnCoSi", "space_group": "F-43m", "property": "relaxed structure and formation energy", "method": {"name": "r²SCAN", "program": "dft", "known_error": "On alloys and other crystals with few anions or none in our tests, it missed measured formation enthalpies by 0.05 eV per atom and volumes by 1.5% on average. Its competing phases and elements may have used one too. Put on one zero, their energies agreed within 0.13 meV per atom in nine of ten, but about one magnetic run in fifty ended in another state."}, "notes": ["A learned potential took the relaxation's first steps, and DFT finished it. No distortion of lower symmetry was looked for, except any that an order of spins or orbitals brings, so the crystal may be unstable against one.", "The hull is built from a list of measured and predicted phases of these elements, in the same method. Most of those were relaxed by a learned potential and then loosely by DFT, which in a few left the potential's cell as it was.", "In our tests the cohesive energies of 22 transition metals missed by 0.4 eV per atom on average, and a compound carries its elements' errors in proportion.", "Our list of phases has no other structure of this formula, so none was compared.", "r²SCAN puts the magnetic metals Cr, Fe and Co too low in energy beside many of their compounds, so one that has been made can seem unstable, most of all where that element is among its competing phases. In our tests, the formation energies of CoSb, Co₂P, Zr₂Co, HfCo₂, FeGe, FeSi and Cr₃Si lay about 0.1 to 0.2 eV per atom above measured ones, but those of Pt's alloys with Cr or Fe (CrPt₃, FePt, FePt₃ and Fe₃Pt) lay about as far below.", "In an intermetallic compound, boride, carbide or silicide of a transition metal, the gap in r²SCAN can be too wide as well as too narrow."], "caution": "Some of these results are doubtful; see the notes after them.", "structure": {"cell": {"a": 5.677}, "sites": [["Ti", "4a", 0, 0, 0], ["Mn", "4c", 0.25, 0.25, 0.25], ["Co", "4d", 0.75, 0.75, 0.75], ["Si", "4b", 0.5, 0.5, 0.5]], "relaxed_in": "r²SCAN", "before_relaxation": {"source": "a calculated one from the Open Quantum Materials Database", "space_group": "F-43m", "cell": {"a": 5.709}, "sites": [["Ti", "4a", 0, 0, 0], ["Mn", "4c", 0.25, 0.25, 0.25], ["Co", "4d", 0.75, 0.75, 0.75], ["Si", "4b", 0.5, 0.5, 0.5]]}}, "values": {"formation_energy_eV_per_atom": -0.544, "energy_above_hull_meV_per_atom": 65, "cohesive_energy_eV_per_atom": 4.87, "band_gap_eV": 0.61, "gap_is_direct": false, "least_direct_gap_eV": 0.69, "density_g_per_cm3": 6.89, "volume_Å3_per_atom": 11.44, "magnetic_order": "none", "dimensions_of_bonding": 3, "is_polar": false, "nearest_neighbours_Å": {"Mn–Si": 2.46, "Ti–Co": 2.46}, "neighbours": {"Ti": "4 Co at 2.46 Å, 4 Mn at 2.46 Å and 6 Si at 2.84 Å", "Mn": "4 Si at 2.46 Å, 4 Ti at 2.46 Å and 6 Co at 2.84 Å", "Co": "4 Ti at 2.46 Å, 4 Si at 2.46 Å and 6 Mn at 2.84 Å", "Si": "4 Mn at 2.46 Å, 4 Co at 2.46 Å and 6 Ti at 2.84 Å"}, "lowest_mixture_of_other_formulas": [{"formula": "TiMnSi", "space_group": "P-62m", "share_of_atoms": 0.45, "formation_energy_eV_per_atom": -0.667, "structure_is_by_analogy": true}, {"formula": "Co2TiSi", "space_group": "Fm-3m", "share_of_atoms": 0.4, "formation_energy_eV_per_atom": -0.685, "structure_is_from": "the Materials Project"}, {"formula": "Mn2Co", "space_group": "I4/mmm", "share_of_atoms": 0.15, "formation_energy_eV_per_atom": -0.227, "structure_is_from": "our own calculations"}], "energy_above_that_mixture_meV_per_atom": 65}, "notes_on_the_results": {"notes": ["With a gap as narrow as this crystal's, r²SCAN can put the wrong valley lowest, as it does in Ge.", "The formation energy is relative to ω-Ti (lower in r²SCAN than its usual form), antiferromagnetic δ-Mn (lower in r²SCAN than its usual form), ferromagnetic fcc Co (lower in r²SCAN than its usual form) and diamond Si.", "The relaxed crystal is itself among the listed phases, one from OQMD.", "No moments survive from a start with parallel spins.", "The band gap is indirect, from Γ to X. The least direct gap lies at Γ."]}, "run_times": {"relaxation_and_ground_state": ["The learned potential PET-OMat, first guess at the structure, which DFT may not use (4 atoms): 8 s on 4 vCPUs (AMD EPYC).", "r²SCAN single point, 3 runs (4 atoms): from 6 s (6×6×6 k-mesh, spin-polarised) to 6 s (9×9×9 k-mesh) on 4 vCPUs (AMD EPYC), summing to 18 s.", "r²SCAN relaxation (4 atoms, 7×7×7 k-mesh, 5 steps): 7 s on 4 vCPUs (AMD EPYC).", "r²SCAN single point with band energies, 3 runs (4 atoms, 8×8×8 k-mesh): from 5 s (bands at 11 k-points) to 6 s (bands at 97 k-points) on 4 vCPUs (AMD EPYC), summing to 16 s.", "Together these used 3.3 vCPU-minutes."]}}